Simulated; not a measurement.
{"series": "cyclo[CCCH2CH2CCHCH2CH]* + O* → cyclo[CCCH2CH2CCCH2CH]* + OH*, on the clean faces of conductors", "what_changes": "the face", "about": "These values are gathered from the members' own records, and the series may have further members that aren't given here. A pair of members is compared in the methods that have both. The methods disagree on it if two put it in opposite orders, each by more than any stated margin, and it's otherwise too close to tell if one is within that margin. Signs are counted likewise. A percentage is null where the mean size is within the margin. Agreement between methods doesn't show that they're right.", "quantities": [{"quantity": "the reaction's energy, in eV", "methods_and_checks": ["Plane-wave PAW DFT. rev-vdW-DF2 made the structures and vibrations, from starts that learned potentials proposed, and r²SCAN+rVV10, optB88-vdW and RPBE are single points on those structures. optB88-vdW is close kin to rev-vdW-DF2, so their agreement shows little, and RPBE has no dispersion, so it binds large fragments too weakly. A star marks what is adsorbed. Each fragment is alone in its cell on a clean face, where a film that grows is crowded and rough. Energies are electronic, with no zero-point energy unless they say so. Against 9 binding energies of H, O and small molecules on Ru, Rh and Ir, derived from measurements, the mean absolute error was 0.33 eV (29% of the mean size) in rev-vdW-DF2, 0.49 (43%) in r²SCAN+rVV10, 0.33 (29%) in optB88-vdW and 0.29 (25%) in RPBE. In rev-vdW-DF2, all of them were too strong. RPBE's error is mostly that of NH₃ and two alkanes, which it binds too weakly or not at all. In rev-vdW-DF2, 7 differences between them of over 0.2 eV (0.61 on average) were 25% off, and 100% had the right sign. So rev-vdW-DF2 missed our pass mark (0.2 eV and 25%, with differences under 50% off and 85% right in sign). Trends between faces are barely tested. No measured case had a halogen, a precursor or a large ligand, or was on Mo or a compound."], "members": [{"member": "Ir(100)", "rev-vdW-DF2": -0.59, "r²SCAN+rVV10": -0.69, "optB88-vdW": -0.52, "RPBE": -0.58}, {"member": "Ir(111)", "rev-vdW-DF2": 0.19, "r²SCAN+rVV10": 0.11, "optB88-vdW": 0.23, "RPBE": 0.16}, {"member": "Rh(211)", "rev-vdW-DF2": -0.78, "r²SCAN+rVV10": -0.88, "optB88-vdW": -0.7, "RPBE": -0.55}, {"member": "Ru(0001)", "rev-vdW-DF2": 0.35, "r²SCAN+rVV10": 0.34, "optB88-vdW": 0.38, "RPBE": 0.35}], "agreement": {"margin": 0.05, "all methods but RPBE": {"on_each_member's_sign": {"agree": 4, "disagree": 0}, "on_each_pair's_order": {"agree": 6, "disagree": 0}}, "all methods": {"on_each_member's_sign": {"agree": 4, "disagree": 0}, "on_each_pair's_order": {"agree": 5, "disagree": 0, "too_close_to_tell": 1}}, "r²SCAN+rVV10 against rev-vdW-DF2": {"on_each_member's_sign": {"agree": 4, "disagree": 0}, "on_each_pair's_order": {"agree": 6, "disagree": 0}, "mean_difference": -0.0725, "mean_absolute_difference_as_percent_of_the_mean_size": 15.2, "mean_absolute_difference_in_changes_between_members_as_percent_of_their_mean_size": 7.0}, "optB88-vdW against rev-vdW-DF2": {"on_each_member's_sign": {"agree": 4, "disagree": 0}, "on_each_pair's_order": {"agree": 6, "disagree": 0}, "mean_difference": 0.055, "mean_absolute_difference_as_percent_of_the_mean_size": 11.5, "mean_absolute_difference_in_changes_between_members_as_percent_of_their_mean_size": 4.3}, "RPBE against rev-vdW-DF2": {"on_each_member's_sign": {"agree": 4, "disagree": 0}, "on_each_pair's_order": {"agree": 5, "disagree": 0, "too_close_to_tell": 1}, "mean_difference": 0.0525, "mean_absolute_difference_as_percent_of_the_mean_size": 14.1, "mean_absolute_difference_in_changes_between_members_as_percent_of_their_mean_size": 18.9}}}, {"quantity": "the barrier, as the rise from the reactants to the highest of them, the top and the products, in eV", "methods_and_checks": ["Plane-wave PAW DFT. rev-vdW-DF2 made the structures and vibrations, from starts that learned potentials proposed, and r²SCAN+rVV10, optB88-vdW and RPBE are single points on those structures. optB88-vdW is close kin to rev-vdW-DF2, so their agreement shows little, and RPBE has no dispersion, so it binds large fragments too weakly. A star marks what is adsorbed. Each fragment is alone in its cell on a clean face, where a film that grows is crowded and rough. Energies are electronic, with no zero-point energy unless they say so. Against 15 barriers of small molecules on Ru, Rh, Ir and NiAl, derived from measurements (three are those of functionals that match molecular beams, one of them RPBE), the mean absolute error was 0.41 eV (46% of the mean size) in rev-vdW-DF2, 0.50 (55%) in r²SCAN+rVV10, 0.35 (39%) in optB88-vdW and 0.16 (18%) in RPBE. On average rev-vdW-DF2 put the 7 from the gas 0.56 eV (77%) too low, the 5 splittings on the surface 0.29 eV (31%) too low and the 3 recombinations 0.28 eV (22%) too high. In rev-vdW-DF2, 29 differences between them of over 0.2 eV (0.87 on average) were 58% off, and 86% had the right sign. So rev-vdW-DF2 missed our pass mark (0.2 eV and 25%, with differences under 50% off and 85% right in sign). RPBE met it. Trends between faces are barely tested. No measured case had a halogen, a precursor or a large ligand, or was on Mo or a silicide."], "members": [{"member": "Ir(100)", "rev-vdW-DF2": 1.23, "r²SCAN+rVV10": 1.28, "optB88-vdW": 1.28, "RPBE": 1.3}, {"member": "Ir(111)", "rev-vdW-DF2": 1.41, "r²SCAN+rVV10": 1.53, "optB88-vdW": 1.44, "RPBE": 1.45}, {"member": "Rh(211)", "rev-vdW-DF2": 1.31, "r²SCAN+rVV10": 1.35, "optB88-vdW": 1.42, "RPBE": 1.62}, {"member": "Ru(0001)", "rev-vdW-DF2": 1.36, "r²SCAN+rVV10": 1.41, "optB88-vdW": 1.4, "RPBE": 1.4}], "agreement": {"margin": 0.05, "all methods but RPBE": {"on_each_member's_sign": {"agree": 4, "disagree": 0}, "on_each_pair's_order": {"agree": 3, "disagree": 0, "too_close_to_tell": 3}}, "all methods": {"on_each_member's_sign": {"agree": 4, "disagree": 0}, "on_each_pair's_order": {"agree": 3, "disagree": 2, "too_close_to_tell": 1}}, "r²SCAN+rVV10 against rev-vdW-DF2": {"on_each_member's_sign": {"agree": 4, "disagree": 0}, "on_each_pair's_order": {"agree": 4, "disagree": 0, "too_close_to_tell": 2}, "mean_difference": 0.065, "mean_absolute_difference_as_percent_of_the_mean_size": 4.9, "mean_absolute_difference_in_changes_between_members_as_percent_of_their_mean_size": 40.7}, "optB88-vdW against rev-vdW-DF2": {"on_each_member's_sign": {"agree": 4, "disagree": 0}, "on_each_pair's_order": {"agree": 3, "disagree": 0, "too_close_to_tell": 3}, "mean_difference": 0.0575, "mean_absolute_difference_as_percent_of_the_mean_size": 4.3, "mean_absolute_difference_in_changes_between_members_as_percent_of_their_mean_size": 42.4}, "RPBE against rev-vdW-DF2": {"on_each_member's_sign": {"agree": 4, "disagree": 0}, "on_each_pair's_order": {"agree": 3, "disagree": 1, "too_close_to_tell": 2}, "mean_difference": 0.115, "mean_absolute_difference_as_percent_of_the_mean_size": 8.7, "mean_absolute_difference_in_changes_between_members_as_percent_of_their_mean_size": 142.4}}}]}